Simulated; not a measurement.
{"formula": "Sc2Ga5Al", "space_group": "Pbam", "property": "relaxed structure and formation energy", "method": {"name": "r²SCAN", "program": "dft", "known_error": "On alloys and other crystals with few anions or none in our tests, it missed measured formation enthalpies by 0.05 eV per atom and volumes by 1.5% on average. Its competing phases and elements may have used any of our builds. Put on one zero, their energies agreed within 0.13 meV per atom in nine of ten, but about one magnetic run in fifty ended in another state."}, "notes": ["A learned potential took the relaxation's first steps, and DFT finished it. No distortion of lower symmetry was looked for, except any that an order of spins or orbitals brings, so the crystal may be unstable against one.", "The hull is built from a list of measured and predicted phases of these elements, in the same method. Most of those were relaxed by a learned potential and then loosely by DFT, which in a few left the potential's cell as it was.", "In our tests the cohesive energies of 22 transition metals missed by 0.4 eV per atom on average, and a compound carries its elements' errors in proportion.", "The states at the Fermi level are averaged over about 0.1 eV.", "A label such as Ga1 counts that element's sites, in the structure's order.", "The formation energy is relative to hcp Sc (ferromagnetic in r²SCAN, unlike the real metal; the moments lower that metal by about 40 meV per Sc atom), α-Ga and fcc Al.", "Our list of phases has no other structure of this formula, so none was compared."], "values": {"formation_energy_eV_per_atom": -0.511, "energy_above_hull_meV_per_atom": 0, "cohesive_energy_eV_per_atom": 3.74, "band_gap_eV": 0.0, "states_at_fermi_level_per_eV_per_atom": 0.4, "unenhanced_sommerfeld_coefficient_mJ_per_K2_per_mol_of_atoms": 0.94, "density_g_per_cm3": 5.73, "volume_Å3_per_atom": 16.85, "magnetic_order": "none", "dimensions_of_bonding": 3, "is_polar": false, "nearest_neighbours_Å": {"Ga–Al": 2.84, "Sc–Ga": 2.86}, "neighbours": {"Sc": "10 Ga (2 at 2.86, 7 at 2.87 and 1 at 2.88 Å) and 2 Al at 2.92 Å [cuboctahedron]", "Ga1": "4 Sc at 2.87 Å, 2 Al at 2.87 Å and 6 Ga (4 at 2.89 and 2 at 2.91 Å) [cuboctahedron]", "Ga2": "2 Al at 2.84 Å, 6 Ga (2 at 2.87, 2 at 2.89 and 2 at 2.92 Å) and 4 Sc (3 at 2.87 and 1 at 2.88 Å) [cuboctahedron]", "Ga3": "1 Al at 2.84 Å, 4 Sc (2 at 2.86 and 2 at 2.87 Å) and 7 Ga (4 at 2.87, 1 at 2.91 and 2 at 2.92 Å) [cuboctahedron]", "Al": "8 Ga (6 at 2.84 and 2 at 2.87 Å) and 4 Sc at 2.92 Å [cuboctahedron]"}, "lowest_mixture_of_other_formulas": [{"formula": "ScGa3", "space_group": "Pm-3m", "share_of_atoms": 0.667, "formation_energy_eV_per_atom": -0.513, "structure_is_from": "the Materials Project"}, {"formula": "Sc2Ga3Al3", "space_group": "Pmmm", "share_of_atoms": 0.333, "formation_energy_eV_per_atom": -0.502, "structure_is_from": "Alexandria"}], "energy_above_that_mixture_meV_per_atom": -2}, "structure": {"cell": {"a": 5.742, "b": 11.493, "c": 4.085}, "sites": [["Sc", "4g", 0.2418, 0.1273, 0], ["Ga", "2b", 0, 0, 0.5], ["Ga", "4g", 0.2422, 0.3775, 0], ["Ga", "4h", 0.0046, 0.7472, 0.5], ["Al", "2d", 0, 0.5, 0.5]], "relaxed_in": "r²SCAN", "before_relaxation": {"source": "a calculated one from the Alexandria database", "space_group": "Pbam", "cell": {"a": 5.791, "b": 11.596, "c": 4.139}, "sites": [["Sc", "4g", 0.2432, 0.1269, 0], ["Ga", "2b", 0, 0, 0.5], ["Ga", "4g", 0.2426, 0.3775, 0], ["Ga", "4h", 0.0047, 0.7474, 0.5], ["Al", "2d", 0, 0.5, 0.5]]}}, "notes_on_the_results": {"notes": ["The relaxed crystal is itself among the listed phases, one from Alexandria.", "No lower state came from starting with parallel or opposed spins."]}, "run_times": {"relaxation_and_ground_state": ["The learned potential PET-MAD, first guess at the structure, which DFT may not use (16 atoms): 10 s on 4 vCPUs (AMD EPYC).", "r²SCAN single point, 3 runs (16 atoms): from 16 s (150 k-points, light settings) to 21 s (32 k-points, spin-polarised) on 4 vCPUs (AMD EPYC), summing to 53 s.", "r²SCAN single point, 8 runs: from 8 s (16 atoms, 324 k-points) to 16 s (32 atoms, 72 k-points, spin-polarised, light settings) on 16 vCPUs (AMD EPYC), summing to 1.7 min.", "r²SCAN relaxation (16 atoms, 140 k-points, 5 steps): 16 s on 16 vCPUs (AMD EPYC).", "r²SCAN single point with band energies (16 atoms, 180 k-points, bands at 156 k-points): 17 s on 16 vCPUs (AMD EPYC).", "Together these used 41 vCPU-minutes."]}}